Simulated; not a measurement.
{"formula": "Yb2Pd(BO3)2", "space_group": "P-1", "property": "altermagnetism and spin splitting", "method": {"name": "r²SCAN", "program": "dft", "known_error": "Its classing of a given order agreed with a second analysis for all 137 antiferromagnets in our tests, so it is as sure as the calculated order and structure."}, "notes": ["These values belong to the calculated collinear order, which may well not be the real one, and another order would have others.", "The values leave out spin–orbit coupling.", "The remaining notes are on the crystal's structure and ground state.", "r²SCAN binds trivalent Yb too weakly, by about 0.6 eV for each Yb atom beyond its usual error, and divalent YbCl₂ by 0.4, in our tests against measurement. It also puts Yb's filled 4f levels too high, which narrows the gap of a compound of divalent Yb or closes it.", "r²SCAN can give a metal moments that are too large, or that the real one lacks, and can choose the wrong order."], "caution": "The crystal's structure or ground state is in some doubt; see the notes after the results.", "structure": {"cell": {"a": 4.658, "b": 5.717, "c": 5.943, "alpha": 62.99, "beta": 71.42, "gamma": 67.31}, "sites": [["Yb", "2i", 0.2153, 0.3246, 0.2857], ["Pd", "1a", 0, 0, 0], ["B", "2i", 0.4857, 0.7195, 0.263], ["O", "2i", 0.1766, 0.704, 0.3548], ["O", "2i", 0.3091, 0.4633, 0.8481], ["O", "2i", 0.4335, 0.0924, 0.705]], "relaxed_in": "r²SCAN", "starting_structure": "a calculated one from the Alexandria database"}, "values": {"is_altermagnet": false, "largest_spin_moment_within_a_sphere_μB": 0.7}, "ground_state": {"method": "r²SCAN", "program": "dft", "energy_above_hull_meV_per_atom": 226, "magnetic_order": "antiferromagnetic", "kind_of_order_is_decided_in_this_method": false}, "notes_on_the_results": {"notes": ["In the calculated order, Pd spins are opposed in all of the Pd–Pd pairs at 4.66 Å and in all at 5.72 Å. In the calculated order, Yb spins are parallel out to 3.58 Å, and opposed in all of the Yb–Yb pairs at 3.82 Å and in none at 3.84 Å. The real crystal's pattern can be another.", "It isn't an altermagnet, since a translation takes one spin's atoms to the other's, which makes the two spins' bands the same at every k-point. None of the orders that were searched is one.", "The remaining notes are on the crystal's structure and ground state.", "The magnetic order is undecided, since the lowest states are too close to rank with confidence.", "The ground state's Fermi level lies less than 0.1 eV above a gap of about 0.5 eV, with 2 electrons between them for every 22 atoms, and less than 0.1 eV below a gap of about 0.5 eV, with 2 holes between them for every 22 atoms.", "With an open 4f shell on Yb, the crystal may really have a gap: in our tests r²SCAN left none in NaYbS₂, to which HSE06 gave 2.2 eV."]}}